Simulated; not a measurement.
{"formula": "TaNi4Pd", "space_group": "F-43m", "property": "surface energy and work function", "of": {"face": "(1 1 0)", "terminations": ["TaNi2Pd, with 2 Ni at 1.17 Å beneath it as cut", "2 Ni, with TaNi2Pd at 1.17 Å beneath it as cut"]}, "method": {"name": "r²SCAN on a slab", "program": "dft", "known_error": "In our r²SCAN tests on four faces of Fe and Ni, work functions were 0.25 to 1.0 eV too low, and Fe's mean surface energy matched measurement; other magnets' are untested."}, "notes": ["The slab was started in the crystal's magnetic order, and no other was tried at the face.", "The surface stress is rough: in our test on one face of a metal, it went from 0.8 to 1.9 N/m with the mesh and the thickness.", "The cut breaks 22.6 Ni–Pd (2.74 Å), 22.6 Ta–Ni (2.74 Å), 19.4 Ni–Ni (2.33 to 2.34 Å) and 6.5 Ta–Pd (2.86 Å) bonds per nm², for the two new faces together.", "The slab's two sides differ, so its energy and stress are their means, and any pair of numbers is in the order of the terminations.", "The slab is bare and stoichiometric. A learned potential (PET-OMat) chose its cut and starting positions, from which r²SCAN relaxed it, with its middle held. A reconstruction may have been missed, and no other thickness was tried.", "The values leave out spin–orbit coupling."], "caution": "Some of these results are doubtful; see the notes after them.", "structure": {"cell": {"a": 6.616}, "sites": [["Ta", "4a", 0, 0, 0], ["Ni", "16e", 0.6247, 0.6247, 0.6247], ["Pd", "4c", 0.25, 0.25, 0.25]], "relaxed_in": "r²SCAN", "starting_structure": "a calculated one from the Alexandria database", "slab": {"atoms": 30, "thickness_A": 11.7, "surface_cell": {"a": 4.68, "b": 6.62, "gamma": 90.0}}}, "values": {"mean_surface_energy_J_per_m2": 2.63, "work_function_eV": [4.5, 4.31], "mean_tensile_surface_stress_averaged_over_directions_N_per_m": 2.3, "outer_atoms_move_out_from_slab_middle_A": [{"Ta": -0.34, "Ni": 0.0, "Pd": -0.14}, {"Ni": -0.05}]}, "ground_state": {"method": "r²SCAN", "program": "dft", "energy_above_hull_meV_per_atom": 0, "magnetic_order": "ferromagnetic", "kind_of_order_is_decided_in_this_method": false}, "notes_on_the_results": {"notes": ["Those differ slightly, which adds to the error of any difference between the runs, and can by itself fail a check.", "Another cut of this face gives 2.66 J/m².", "The remaining notes are on the crystal's structure and ground state.", "The magnetic order is undecided, since the lowest states are too close to rank with confidence. DFT often gives a metal weak moments that the real one lacks, so this one's may not be real."]}, "run_times": {"this_property": ["The learned potential PET-OMat, first guess at the structure, which DFT may not use (6 atoms): 7 s on 4 vCPUs (AMD EPYC).", "The learned potential PET-OMat, screening and relaxations of candidate slabs, 3 runs (at most 96 atoms): from 58 s (1 face) to 2.2 min (7 faces) on 16 vCPUs (AMD EPYC), summing to 4.3 min.", "r²SCAN relaxation in a fixed cell, with its SCF unconverged (18 atoms, 64 k-points, spin-polarised, cell with vacuum): 6.8 min on 16 vCPUs (Intel Xeon).", "r²SCAN relaxation in a fixed cell (18 atoms, 64 k-points, spin-polarised, cell with vacuum, 4 steps): 20 min on 16 vCPUs (Intel Xeon).", "r²SCAN single point, 6 runs (spin-polarised): from 63 s (18 atoms, 144 k-points, cell with vacuum) to 4.6 min (48 atoms, 81 k-points, cell with vacuum) on 16 vCPUs (Intel Xeon), summing to 17 min.", "r²SCAN single point, 3 runs (6 atoms, spin-polarised): from 3.4 min (2,448 k-points) to 8.2 min (3,024 k-points) on 4 vCPUs (Intel Xeon), summing to 16 min.", "r²SCAN relaxation in a fixed cell, 4 runs (spin-polarised, cell with vacuum): from 2.9 min (30 atoms, 48 k-points, 4 steps) to 5.1 min (48 atoms, 36 k-points, 4 steps) on 16 vCPUs (Intel Xeon), summing to 15 min.", "Together these used 18 vCPU-hours.", "These runs were for 5 cuts of its faces together."]}}